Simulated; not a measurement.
{"material": "amorphous SiO₂/largely crystalline HfO₂ with an oxide layer of 50% Ce and 50% Ti", "family": "dipole layers between amorphous silica and largely crystalline hafnia", "design": {"dopant": "Ti", "codopant": "Ce", "share": 50}, "added_cations_1e14_per_cm2": {"Ce": 3.63, "Ti": 3.63}, "method": "Learned potentials made this structure. NEP89 quenched the two films, and PET-MAD relaxed them, and then, with every mass set to 25 u, melted the middle of the stack at 5000 K, held it at 3200 K for 4.5 ps, cooled it to 1400 K in 9 ps and then to 100 K, and relaxed it. r²SCAN at 500 eV (PAW, Γ point, dipole correction) then relaxed it for up to 12 steps, towards 0.12 eV/Å. Atoms tagged 0 stayed where the potentials put them, and those tagged 2 moved as one body. The undoped stacks' and crystalline oxides' values were calculated beforehand in the DFT code, with the same PAW files. A threshold shift is the vacuum step of a blank, which is the same stack with a layer of HfO₂, less this stack's.", "check_against_measurements": "This method missed its check: for six elements, differences between mean shifts were 0.32 V off, where 0.25 was allowed and predicting no change gives 0.44. That supports a large change's direction, and not its size. The other quantities are unchecked. No measured shift was compared for Ce. Measured with Ti alone, in other stacks: about +0.25 V for 1 nm of its oxide (Maeng et al., Applied Physics Letters 96, 082905, 2010).", "limits": "There is no silicon channel, gate metal or fixed charge, and the layer was put at the interface by hand. The potentials have no explicit long-range electrostatics. PET-MAD's energies favour large dipoles more than r²SCAN's do, so it probably exaggerates differences between layers. The slab's free faces can set its gap. The melt's height is fixed by an assumed volume for each oxide, which the added thickness mostly repeats.", "note": "This is one small glass. Its step scatters from glass to glass by 0.6 to 1.2 V, depending on the layer, so only the mean of many is a prediction. A state's shares are as the DFT code divides it among the atoms, and another division would give other shares.", "zero_of_the_shifts": "The blank only adds HfO₂ to HfO₂, which should shift nothing, yet its vacuum step lies 0.26 ± 0.05 V from that of the stack with no layer, for an unknown cause. So the zero of these shifts is unsure by about that much, and those from the blank were mostly more negative than the measured ones.", "threshold_shift_of_all_cells_V": {"mean": -0.348, "standard_error": 0.055, "cells": 124, "mean_from_the_stack_with_no_layer": -0.085}, "left_out_of_the_mean_because": "the gap was under 0.2 eV", "r2SCAN": {"vacuum_step_hafnia_less_silica_eV": 0.572, "slab_gap_eV": 0.072, "highest_filled_state_shares": {"O": 0.96, "Si": 0.0, "Hf": 0.04, "Ce": 0.0, "Ti": 0.0}, "lowest_empty_state_shares": {"O": 0.03, "Si": 0.0, "Hf": 0.0, "Ce": 0.96, "Ti": 0.0}, "threshold_shift_V": -2.18, "largest_force_left_eV_per_angstrom": 0.07, "dopants": {"Ce": {"effective_coordination_number": 4.99, "oxygen_bond_angstrom": 2.212, "share_of_its_oxygens_on_Si": 0.62, "share_of_its_oxygens_on_Hf": 0.54}, "Ti": {"effective_coordination_number": 4.57, "oxygen_bond_angstrom": 1.879, "share_of_its_oxygens_on_Si": 0.32, "share_of_its_oxygens_on_Hf": 0.68}}, "Si_O_Si_bridges": 36, "oxygens_on_one_Si": 24, "O_O_bonds": 0}, "structure_from_the_learned_potentials": {"cell_angstrom": [10.5, 10.5, 29.0], "elements": "O O O Si O Si O Si O O O Si Si O Si O Si O O Si O O O Si Si O O O Si Si O Si O Si O Si O Si O Si O O Si O Si O O O O Si O O O O O O O O O O Si O Si O Si O O O O O Si O Hf Hf O Hf O O O O O O Hf O Hf Hf O Hf O Hf O O O O O Hf Hf Hf O O Hf O Hf O O O O Hf Hf O O O Hf O O O Hf O O Hf O O O Hf O O O O O O Hf O Hf O O O Hf O O Hf O O Hf O O O O O Ce O Ti O Ce O Ti Ti Ce O O Ti O Ce O O O O O O", "tags": "111010011010001111101001000000111001010101100100101101010011110010001110222112122122121111221112111212121121212122121122212221212111212212121221111111111111111111111111", "positions_angstrom": [[2.442, 6.034, 9.838], [8.174, 1.39, 13.808], [1.559, 10.39, 12.404], [3.048, 6.274, 8.385], [7.142, 9.328, 14.251], [3.704, 4.766, 5.919], [3.866, 1.414, 7.43], [4.747, 0.902, 11.41], [3.225, 8.19, 12.178], [5.513, 8.206, 5.305], [4.355, 3.232, 17.223], [8.765, 9.824, 6.237], [5.03, 0.634, 8.247], [2.208, 0.648, 5.481], [3.011, 9.358, 17.25], [4.75, 0.219, 9.814], [10.211, 7.216, 12.354], [6.661, 6.562, 10.635], [8.558, 1.446, 9.74], [8.962, 6.721, 6.429], [9.233, 6.364, 11.385], [8.94, 5.704, 7.708], [10.147, 10.12, 5.393], [2.59, 4.849, 10.907], [7.987, 1.631, 8.224], [7.657, 6.452, 5.458], [0.04, 3.918, 8.866], [5.44, 9.821, 7.355], [5.764, 9.775, 5.748], [8.961, 4.293, 8.505], [7.571, 9.431, 9.667], [7.844, 5.602, 11.069], [1.217, 1.464, 8.764], [3.611, 1.467, 5.829], [2.461, 5.691, 5.316], [8.452, 2.656, 17.461], [8.666, 0.412, 7.427], [8.767, 10.322, 10.202], [1.766, 6.825, 7.563], [1.094, 10.352, 9.003], [6.324, 6.992, 7.502], [8.157, 4.425, 9.93], [1.775, 1.527, 12.204], [6.371, 1.542, 8.297], [6.106, 6.777, 5.897], [0.812, 7.937, 11.436], [8.414, 3.063, 7.575], [5.112, 5.533, 5.493], [4.883, 10.356, 12.641], [1.471, 6.856, 5.954], [3.972, 5.223, 11.718], [2.188, 9.657, 10.0], [4.819, 0.511, 5.153], [1.376, 4.809, 11.942], [8.879, 8.308, 6.834], [6.034, 1.896, 11.462], [3.632, 4.993, 7.54], [3.628, 3.132, 5.507], [1.341, 4.56, 15.833], [10.195, 9.895, 9.656], [1.981, 9.048, 11.522], [7.411, 4.697, 12.385], [1.202, 9.896, 5.899], [1.726, 8.403, 5.42], [8.054, 4.845, 13.953], [1.096, 9.805, 7.504], [4.09, 7.516, 8.583], [7.354, 10.024, 5.421], [6.888, 4.519, 15.007], [2.454, 3.539, 9.923], [1.032, 2.816, 9.647], [10.402, 6.494, 5.687], [4.054, 9.389, 23.413], [9.311, 9.384, 23.425], [5.201, 0.636, 23.847], [5.1, 1.488, 17.391], [1.535, 4.155, 20.127], [0.275, 2.384, 22.029], [1.559, 2.465, 18.046], [5.526, 5.888, 22.028], [5.197, 4.138, 23.842], [6.976, 9.625, 18.572], [4.05, 5.885, 23.413], [8.057, 2.384, 21.842], [0.913, 4.373, 13.855], [1.392, 0.636, 22.311], [6.823, 4.481, 20.017], [2.758, 6.193, 16.117], [8.748, 0.077, 11.784], [8.123, 5.97, 19.687], [0.278, 9.385, 22.03], [8.052, 5.887, 21.842], [1.536, 0.848, 20.174], [2.773, 5.846, 14.1], [4.568, 6.368, 19.104], [1.387, 7.634, 22.307], [0.39, 4.143, 17.699], [5.47, 4.532, 18.364], [3.121, 8.219, 16.036], [2.761, 0.64, 23.786], [6.563, 6.453, 15.726], [10.454, 7.63, 23.84], [2.793, 5.758, 19.807], [5.196, 7.636, 23.844], [6.849, 2.849, 17.736], [6.884, 7.634, 20.16], [8.015, 0.636, 23.804], [5.649, 7.952, 18.5], [4.051, 2.385, 23.415], [9.519, 9.63, 15.28], [2.8, 5.882, 21.824], [9.412, 7.668, 20.005], [1.388, 4.134, 22.308], [2.806, 9.396, 21.825], [3.645, 0.179, 16.487], [5.532, 9.389, 22.034], [7.843, 9.698, 16.66], [9.509, 2.832, 18.734], [2.757, 4.137, 23.781], [9.309, 2.381, 23.425], [0.272, 5.883, 22.025], [1.567, 7.409, 20.062], [8.012, 7.636, 23.798], [6.642, 4.136, 22.324], [10.454, 4.133, 23.843], [8.713, 1.082, 17.066], [2.804, 2.383, 21.824], [9.47, 8.43, 13.128], [2.758, 7.638, 23.776], [4.009, 8.984, 18.462], [0.338, 7.59, 18.458], [9.464, 9.2, 18.112], [9.306, 5.882, 23.424], [8.281, 7.647, 16.319], [8.011, 4.135, 23.798], [8.061, 9.393, 21.843], [2.848, 2.39, 19.682], [10.458, 0.633, 23.845], [4.071, 4.051, 19.744], [6.646, 0.637, 22.328], [8.229, 6.417, 14.289], [5.531, 2.386, 22.034], [6.641, 7.637, 22.325], [0.624, 2.127, 11.113], [5.941, 8.352, 16.488], [9.255, 3.723, 16.515], [6.244, 0.408, 16.037], [3.293, 1.633, 11.588], [5.953, 8.048, 9.255], [9.404, 3.971, 13.685], [9.68, 7.651, 15.106], [5.272, 7.127, 14.06], [8.04, 2.314, 12.046], [1.506, 9.385, 17.829], [3.922, 6.61, 12.938], [8.631, 10.057, 13.676], [0.113, 0.752, 18.603], [9.818, 5.694, 18.556], [6.89, 6.116, 17.893], [8.398, 9.225, 19.82], [4.684, 5.783, 16.507], [5.006, 9.567, 14.708], [1.541, 2.45, 13.496], [1.894, 5.869, 17.953], [0.476, 7.264, 16.285], [4.418, 1.265, 19.191], [9.161, 0.308, 20.073], [0.21, 6.432, 13.693]]}, "structure_after_r2SCAN": {"cell_angstrom": [10.5, 10.5, 29.0], "elements": "O O O Si O Si O Si O O O Si Si O Si O Si O O Si O O O Si Si O O O Si Si O Si O Si O Si O Si O Si O O Si O Si O O O O Si O O O O O O O O O O Si O Si O Si O O O O O Si O Hf Hf O Hf O O O O O O Hf O Hf Hf O Hf O Hf O O O O O Hf Hf Hf O O Hf O Hf O O O O Hf Hf O O O Hf O O O Hf O O Hf O O O Hf O O O O O O Hf O Hf O O O Hf O O Hf O O Hf O O O O O Ce O Ti O Ce O Ti Ti Ce O O Ti O Ce O O O O O O", "tags": "111010011010001111101001000000111001010101100100101101010011110010001110222112122122121111221112111212121121212122121122212221212111212212121221111111111111111111111111", "positions_angstrom": [[2.442, 6.021, 9.834], [7.914, 1.362, 13.772], [1.444, 10.38, 12.419], [3.048, 6.274, 8.385], [6.878, 9.34, 14.253], [3.704, 4.766, 5.919], [3.866, 1.414, 7.43], [4.641, 0.879, 11.364], [3.024, 8.15, 12.242], [5.513, 8.206, 5.305], [3.874, 3.232, 17.061], [8.765, 9.824, 6.237], [5.03, 0.634, 8.247], [2.208, 0.648, 5.481], [2.553, 9.337, 17.071], [4.686, 0.209, 9.778], [10.006, 7.208, 12.3], [6.538, 6.495, 10.558], [8.533, 1.456, 9.745], [8.962, 6.721, 6.429], [9.086, 6.342, 11.286], [8.94, 5.704, 7.708], [10.147, 10.12, 5.393], [2.518, 4.803, 10.88], [7.987, 1.631, 8.224], [7.657, 6.452, 5.458], [0.04, 3.918, 8.866], [5.44, 9.821, 7.355], [5.764, 9.775, 5.748], [8.961, 4.293, 8.505], [7.554, 9.449, 9.694], [7.717, 5.543, 11.012], [1.204, 1.451, 8.743], [3.611, 1.467, 5.829], [2.461, 5.691, 5.316], [7.98, 2.659, 17.312], [8.666, 0.412, 7.427], [8.754, 10.344, 10.218], [1.766, 6.825, 7.563], [1.072, 10.344, 9.004], [6.324, 6.992, 7.502], [8.094, 4.378, 9.891], [1.675, 1.51, 12.198], [6.371, 1.542, 8.297], [6.106, 6.777, 5.897], [0.618, 7.973, 11.43], [8.414, 3.063, 7.575], [5.112, 5.533, 5.493], [4.781, 10.26, 12.504], [1.471, 6.856, 5.954], [3.875, 5.137, 11.735], [2.13, 9.629, 10.027], [4.819, 0.511, 5.153], [1.252, 4.763, 11.849], [8.879, 8.308, 6.834], [5.914, 1.892, 11.407], [3.632, 4.993, 7.54], [3.628, 3.132, 5.507], [0.958, 4.536, 15.745], [10.163, 9.908, 9.645], [1.833, 9.031, 11.542], [7.244, 4.647, 12.305], [1.202, 9.896, 5.899], [1.726, 8.403, 5.42], [7.808, 4.754, 13.923], [1.096, 9.805, 7.504], [4.09, 7.516, 8.583], [7.354, 10.024, 5.421], [6.54, 4.449, 14.854], [2.443, 3.504, 9.884], [1.011, 2.796, 9.631], [10.402, 6.494, 5.687], [3.487, 9.405, 23.276], [8.744, 9.4, 23.288], [4.634, 0.652, 23.71], [4.604, 1.495, 17.254], [1.008, 4.165, 19.943], [-0.292, 2.4, 21.891], [1.091, 2.455, 17.899], [4.959, 5.904, 21.89], [4.63, 4.155, 23.705], [6.505, 9.632, 18.407], [3.483, 5.902, 23.275], [7.49, 2.4, 21.705], [0.701, 4.338, 13.777], [0.825, 0.652, 22.173], [6.316, 4.489, 19.869], [2.377, 6.146, 16.065], [8.716, 0.114, 11.794], [7.634, 5.978, 19.591], [-0.29, 9.402, 21.892], [7.485, 5.904, 21.704], [1.027, 0.847, 20.023], [2.515, 5.733, 14.058], [4.07, 6.374, 18.934], [0.82, 7.651, 22.169], [-0.066, 4.143, 17.628], [4.989, 4.522, 18.25], [2.733, 8.167, 15.891], [2.194, 0.657, 23.648], [6.242, 6.383, 15.653], [9.887, 7.646, 23.703], [2.315, 5.76, 19.695], [4.629, 7.652, 23.706], [6.373, 2.838, 17.583], [6.365, 7.633, 20.017], [7.448, 0.652, 23.666], [5.183, 7.94, 18.353], [3.484, 2.402, 23.277], [9.24, 9.606, 15.226], [2.233, 5.898, 21.686], [8.904, 7.688, 19.885], [0.821, 4.15, 22.17], [2.238, 9.413, 21.688], [3.182, 0.156, 16.292], [4.965, 9.405, 21.896], [7.434, 9.69, 16.542], [9.022, 2.83, 18.591], [2.19, 4.153, 23.644], [8.742, 2.398, 23.287], [-0.295, 5.899, 21.887], [1.067, 7.416, 19.922], [7.444, 7.653, 23.661], [6.075, 4.153, 22.187], [9.887, 4.149, 23.705], [8.231, 1.086, 16.893], [2.237, 2.4, 21.687], [9.154, 8.355, 13.063], [2.191, 7.654, 23.638], [3.569, 9.007, 18.28], [-0.154, 7.586, 18.361], [8.998, 9.215, 17.988], [8.739, 5.898, 23.286], [7.914, 7.639, 16.221], [7.444, 4.151, 23.661], [7.494, 9.41, 21.705], [2.328, 2.393, 19.568], [9.891, 0.649, 23.708], [3.561, 4.056, 19.603], [6.079, 0.653, 22.19], [7.992, 6.31, 14.268], [4.964, 2.402, 21.897], [6.074, 7.653, 22.188], [0.568, 2.101, 11.074], [5.55, 8.309, 16.336], [8.802, 3.73, 16.379], [5.758, 0.385, 15.89], [3.197, 1.612, 11.591], [5.938, 8.068, 9.262], [9.171, 3.888, 13.614], [9.34, 7.604, 15.037], [5.039, 7.079, 13.981], [7.901, 2.304, 12.038], [1.051, 9.356, 17.644], [3.686, 6.521, 12.936], [8.385, 10.016, 13.655], [-0.357, 0.734, 18.437], [9.334, 5.711, 18.434], [6.455, 6.114, 17.772], [7.898, 9.262, 19.708], [4.321, 5.757, 16.39], [4.644, 9.524, 14.63], [1.398, 2.428, 13.48], [1.437, 5.844, 17.847], [0.112, 7.206, 16.185], [3.909, 1.287, 19.035], [8.657, 0.338, 19.921], [-0.016, 6.382, 13.604]]}, "run_times": ["melt and quench of 2 cells with the learned potential PET-MAD, 64 runs (168 atoms): 2,435 to 5,540 s each on 4 vCPUs (AMD EPYC, Intel Xeon).", "r²SCAN relaxation, 128 runs (168 atoms): 388 to 6,854 s each on 16 vCPUs (AMD EPYC, Intel Xeon).", "HSE06 single point, 3 runs (168 atoms): 588 to 840 s each on 16 vCPUs (AMD EPYC)."]}